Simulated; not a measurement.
{"formula": "C8H12BrN3O3S", "space_group": "P2_1", "property": "relaxed structure and formation energy", "method": {"name": "r²SCAN+rVV10", "program": "dft", "known_error": "On molecular and organic crystals with hydrogen in our tests, none with a Hubbard U, it put 14 formation energies 0.1 eV per atom below their measured enthalpies, and made volumes 5% too small, on average. Its competing phases and elements may have used any of our builds. Put on one zero, their energies agreed within 0.13 meV per atom in nine of ten, but about one magnetic run in fifty ended in another state."}, "notes": ["The hull is built from a list of measured and predicted phases of these elements, in the same method. Most of those were relaxed by a learned potential and then loosely by DFT, which in a few left the potential's cell as it was.", "The formation energy leaves out zero-point energy, which matters with so much hydrogen, and in our tests those of compounds rich in N–H bonds lay 0.06 to 0.19 eV per atom below their measured enthalpies.", "The cohesive energy is relative to free atoms, and not to free molecules.", "An organic compound can lie far above the hull and still keep, since its bonds change only over high barriers.", "The groups are judged by their atoms' distances, and leave out bonds to metals.", "A label such as C1 counts that element's sites, in the structure's order.", "The formation energy is relative to graphite, H₂ molecules, O₂ molecules, N₂ molecules, orthorhombic S₈ and solid Br₂.", "Our list of phases has no other structure of this formula, so none was compared.", "In a crystal of molecules, the gap in r²SCAN+rVV10 was typically 35 to 45% narrower than by G₀W₀ in our tests."], "values": {"formation_energy_eV_per_atom": -0.333, "energy_above_hull_meV_per_atom": 202, "cohesive_energy_eV_per_atom": 4.52, "band_gap_eV": 3.0, "gap_is_direct": false, "least_direct_gap_eV": 3.04, "density_g_per_cm3": 1.9, "volume_Å3_per_atom": 9.69, "magnetic_order": "none", "covalent_groups_of_non_metals_per_formula_unit": {"C8H12N3O3S": 1}, "dimensions_of_bonding": 0, "is_polar": true, "nearest_neighbours_Å": {"H–O": 0.98, "H–N": 1.02, "C–H": 1.08, "C–O": 1.23, "C–N": 1.31, "C–S": 1.8, "H–Br": 2.23}, "neighbours": {"C1": "1 O at 1.23 Å and 2 N at 1.37 and 1.38 Å", "C2": "1 H at 1.08 Å and 2 C at 1.36 and 1.41 Å (C–C–C 118°)", "C3": "2 H at 1.09 Å (110° apart), 1 C at 1.53 Å and 1 S at 1.80 Å (C–C–S 103°)", "C4": "1 H at 1.08 Å, 1 C at 1.36 Å and 1 N at 1.36 Å (C–C–N 122°)", "C5": "2 N at 1.31 and 1.36 Å and 1 C at 1.41 Å", "C6": "1 H at 1.09 Å, 1 O at 1.40 Å, 1 N at 1.49 Å and 1 C at 1.53 Å", "C7": "1 H at 1.10 Å, 1 O at 1.45 Å, 1 C at 1.51 Å (O–C–C 111°) and 1 S at 1.81 Å", "C8": "2 H at 1.09 and 1.10 Å (108° apart), 1 O at 1.42 Å and 1 C at 1.51 Å (O–C–C 109°)", "H1, H2, H3, H4, H8, H9, H10 and H12": "1 C at 1.08 to 1.10 Å", "H5": "1 N at 1.04 Å, facing 1 Br at 2.23 Å (N–H···Br 161°)", "H6": "1 O at 0.98 Å, facing 1 O at 1.77 Å (O–H···O 168°)", "H7 and H11": "1 N at 1.02 Å, facing 1 Br at 2.54 to 2.55 Å (N–H···Br 138 to 146°)", "O1": "1 C at 1.23 Å", "O2": "2 C at 1.40 and 1.45 Å (113° apart)", "O3": "1 H at 0.98 Å and 1 C at 1.42 Å", "N1": "3 C (1 at 1.36, 1 at 1.38 and 1 at 1.49 Å)", "N2": "1 H at 1.04 Å and 2 C at 1.36 and 1.37 Å (C–N–C 125°)", "N3": "2 H at 1.02 Å (119° apart) and 1 C at 1.31 Å", "S": "2 C at 1.80 and 1.81 Å (86° apart)", "Br": "1 H at 2.23 Å"}, "lowest_mixture_of_other_formulas": [{"formula": "(NH4)2SO4", "space_group": "Pna2_1", "share_of_atoms": 0.402, "formation_energy_eV_per_atom": -0.92, "structure_is_from": "the Materials Project"}, {"formula": "C", "share_of_atoms": 0.286}, {"formula": "NH4Br", "space_group": "P-43m", "share_of_atoms": 0.214, "formation_energy_eV_per_atom": -0.6, "structure_is_from": "the Materials Project"}, {"formula": "(NH4)2S", "space_group": "Fm-3m", "share_of_atoms": 0.098, "formation_energy_eV_per_atom": -0.377, "structure_is_from": "OQMD"}], "energy_above_that_mixture_meV_per_atom": 202}, "structure": {"cell": {"a": 5.515, "b": 12.191, "c": 8.327, "beta": 104.14}, "sites": [["C", "2a", 0.0034, 0, 0.1725], ["C", "2a", 0.0261, 0.228, 0.1352], ["C", "2a", 0.1009, 0.4895, 0.4781], ["C", "2a", 0.1217, 0.6815, 0.7753], ["C", "2a", 0.1695, 0.158, 0.0596], ["C", "2a", 0.2764, 0.5203, 0.6437], ["C", "2a", 0.3949, 0.6356, 0.4473], ["C", "2a", 0.4793, 0.7532, 0.4405], ["H", "2a", 0.0334, 0.3158, 0.1203], ["H", "2a", 0.0784, 0.9581, 0.5099], ["H", "2a", 0.1907, 0.4294, 0.4142], ["H", "2a", 0.2425, 0.7301, 0.7189], ["H", "2a", 0.2386, -0.0037, 0.0147], ["H", "2a", 0.2751, 0.8183, 0.2365], ["H", "2a", 0.3504, 0.2747, 0.9618], ["H", "2a", 0.3699, 0.4484, 0.7091], ["H", "2a", 0.3199, 0.2565, 0.5025], ["H", "2a", 0.3836, 0.8077, 0.51], ["H", "2a", 0.414, 0.1393, 0.9147], ["H", "2a", 0.4906, 0.5832, 0.3753], ["O", "2a", 0.0029, 0.9005, 0.1957], ["O", "2a", 0.4531, 0.5958, 0.6159], ["O", "2a", 0.4414, 0.7857, 0.2729], ["N", "2a", 0.1325, 0.5712, 0.7548], ["N", "2a", 0.1408, 0.048, 0.0755], ["N", "2a", 0.3265, 0.1929, 0.9753], ["S", "2a", 0.0615, 0.6168, 0.3646], ["Br", "2a", 0.4824, 0.9388, 0.8545]], "relaxed_in": "r²SCAN+rVV10", "before_relaxation": {"source": "a measured one from the Crystallography Open Database", "space_group": "P2_1", "cell": {"a": 5.619, "b": 12.232, "c": 8.384, "beta": 104.3}, "sites": [["C", "2a", 0.0099, 0, 0.1691], ["C", "2a", 0.0253, 0.2287, 0.1313], ["C", "2a", 0.0934, 0.4885, 0.4849], ["C", "2a", 0.1177, 0.6816, 0.7806], ["C", "2a", 0.1686, 0.1598, 0.0555], ["C", "2a", 0.2651, 0.5187, 0.6501], ["C", "2a", 0.3882, 0.6313, 0.4533], ["C", "2a", 0.4737, 0.7476, 0.4489], ["H", "2a", 0.03, 0.3043, 0.1205], ["H", "2a", 0.0643, 0.9637, 0.5013], ["H", "2a", 0.1644, 0.4316, 0.4305], ["H", "2a", 0.2152, 0.726, 0.7326], ["H", "2a", 0.2164, 0.0077, 0.0157], ["H", "2a", 0.3089, 0.8085, 0.2484], ["H", "2a", 0.3367, 0.2648, 0.959], ["H", "2a", 0.347, 0.4526, 0.7031], ["H", "2a", 0.355, 0.2533, 0.4921], ["H", "2a", 0.3785, 0.795, 0.5022], ["H", "2a", 0.3987, 0.1501, 0.9253], ["H", "2a", 0.4762, 0.5852, 0.3912], ["O", "2a", 0.0124, 0.9014, 0.1903], ["O", "2a", 0.4422, 0.5931, 0.6236], ["O", "2a", 0.4449, 0.7809, 0.2828], ["N", "2a", 0.1245, 0.5704, 0.7591], ["N", "2a", 0.1435, 0.0495, 0.0711], ["N", "2a", 0.3184, 0.1956, 0.9702], ["S", "2a", 0.0618, 0.6138, 0.3703], ["Br", "2a", 0.483, 0.9372, 0.8558]]}}, "measured": ["Measured at 100 K: a = 5.619 Å, b = 12.232 Å, c = 8.384 Å and β = 104.30° (CrystEngComm, 2015; COD 7219133). The relaxed volume is 2.8% smaller. In the measured cell, the relaxed fractional coordinates put every atom but H within 0.11 Å of its measured place, and every H within 0.24 Å. A measured place of H is often rough, above all where it was found with X-rays, which hardly see H and put it too near the atom that it is bonded to."], "notes_on_the_results": {"notes": ["DFT reaches this structure both by itself and after a learned potential has taken the relaxation's first steps. No distortion of lower symmetry was looked for, except any that an order of spins or orbitals brings, so the crystal may be unstable against one.", "The strongest bonds, judged by their lengths, form separate C₈H₁₂O₃N₃S groups and single Br atoms, and the shortest contact between those is H–O at 1.77 Å. That joins two of one kind of part, and not parts of different kinds. Between atoms other than H it is O–O at 2.73 Å.", "No moments survive from a start with parallel spins.", "The band gap is indirect, from the zone-boundary point k = (0.5, 0, −0.5) to the zone-boundary point k = (0.5, 0, 0). The least direct gap lies at the zone-boundary point k = (0.5, 0, −0.5). Here k is in the reciprocal axes of the conventional cell."]}, "run_times": {"relaxation_and_ground_state": ["The learned potential PET-MAD, first guess at the structure, which DFT may not use (56 atoms): 35 s on 4 vCPUs (AMD EPYC).", "r²SCAN+rVV10 single point, 2 runs (56 atoms, spin-polarised): 17 s (20 k-points) and 18 s (24 k-points) on 16 vCPUs (AMD EPYC).", "r²SCAN+rVV10 relaxation, 4 runs (56 atoms): from 14 s (24 k-points, 2 steps) to 56 s (20 k-points, 13 steps) on 16 vCPUs (AMD EPYC), summing to 2.1 min.", "r²SCAN+rVV10 single point with band energies, 3 runs (56 atoms, 24 k-points): from 15 s (bands at 10 k-points) to 37 s (bands at 75 k-points) on 16 vCPUs (AMD EPYC), summing to 76 s.", "Together these used 66 vCPU-minutes."]}}